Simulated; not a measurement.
{"material": "amorphous Al₇₃Si₂₇ oxide", "nominal_atomic_percent": {"Al": 27.7, "O": 62.05, "Si": 10.25}, "how_its_cells_were_made": "The learned potential PET-MAD-S 1.6 cooled 6 melts of about 101 atoms (starting temperature 3500 to 4100 K) at 77 to 90 K/ps, with its pressure corrected to DFT's, to 45% of their starting temperature, and then to 300 K in a few ps. VASP, in r²SCAN+rVV10 without spin, then relaxed each glass's atoms and volume at 0 K. Springs kept the hot anions from pairing. So fast a quench leaves more disorder than a real glass has, and the composition may really crystallise or unmix.", "cell": "Number 5 of 6. One cell's values scatter about the glass's.", "atoms_in_the_cell": {"Al": 28, "O": 64, "Si": 11}, "structure": {"method": "A learned potential's quench, last relaxed in r²SCAN+rVV10 by our DFT code.", "cubic_cell_side_angstrom": 10.775, "positions_angstrom": {"Al": [[1.55, 6.47, 7.96], [9.21, 4.89, 1.22], [7.7, 8.62, 5.18], [1.57, 9.41, 3.37], [4.76, 1.82, 6.21], [2.03, 1.25, 7.28], [1.3, 3.04, 4.57], [10.63, 0.45, 5.81], [4.95, 9.53, 6.51], [8.24, 1.98, 1.83], [4.25, 0.13, 9.25], [4.42, 4.32, 4.48], [6.16, 4.53, 2.18], [10.27, 7.96, 1.49], [0.54, 2.6, 1.42], [8.07, 2.25, 7.22], [5.18, 3.24, 9.82], [7.04, 5.36, 10.45], [5.47, 7.82, 0.82], [1.83, 10.21, 0.73], [1.25, 5.59, 0.55], [1.53, 9.39, 8.25], [7.36, 0.42, 5.49], [0.42, 0.73, 9.76], [1.97, 3.49, 9.43], [9.82, 6.57, 9.77], [7.96, 8.42, 9.81], [2.9, 4.32, 6.7]], "O": [[6.8, 7.22, 10.5], [10.21, 5.87, 6.96], [4.17, 7.85, 10.47], [8.98, 1.05, 6.18], [3.6, 10.58, 0.16], [2.65, 7.92, 8.39], [4.68, 4.66, 6.47], [8.43, 10.06, 4.53], [6.68, 9.64, 6.19], [9.56, 0.45, 9.97], [4.22, 0.21, 6.03], [5.13, 1.57, 9.29], [10.52, 6.13, 1.43], [6.49, 0.61, 3.98], [4.31, 4.28, 2.62], [6.02, 4.08, 0.39], [0.63, 10.56, 7.23], [9.55, 3.18, 1.48], [8.7, 3.78, 6.89], [6.23, 4.6, 8.78], [6.86, 6.0, 6.49], [8.78, 7.4, 8.49], [7.42, 1.22, 0.55], [4.94, 6.7, 8.16], [9.16, 8.13, 5.94], [2.84, 10.25, 2.44], [6.99, 7.38, 4.26], [9.29, 8.79, 2.6], [4.76, 1.21, 2.14], [4.87, 2.56, 4.52], [1.02, 1.07, 0.65], [1.18, 1.64, 5.69], [7.35, 9.98, 9.61], [0.17, 10.31, 4.15], [5.18, 6.44, 1.84], [5.37, 9.33, 1.69], [2.5, 6.13, 1.58], [9.28, 0.83, 2.6], [1.19, 2.01, 8.78], [1.1, 9.84, 9.91], [4.25, 8.11, 5.83], [3.7, 6.21, 4.04], [8.84, 5.21, 10.23], [2.73, 3.97, 4.99], [1.04, 3.87, 0.19], [0.79, 6.33, 9.74], [2.82, 10.74, 8.26], [0.96, 8.92, 1.72], [1.98, 8.18, 4.46], [3.34, 2.53, 7.08], [6.54, 1.76, 6.44], [2.4, 6.26, 6.33], [9.44, 8.02, 10.73], [8.69, 5.38, 4.78], [7.64, 5.37, 1.69], [6.82, 2.82, 2.66], [0.43, 7.96, 7.69], [0.05, 4.02, 5.21], [4.89, 9.34, 8.38], [1.24, 2.72, 2.93], [7.81, 1.88, 8.85], [1.85, 4.68, 8.08], [6.14, 4.91, 4.11], [3.56, 3.77, 9.91]], "Si": [[5.7, 1.78, 3.33], [4.3, 10.52, 1.67], [9.77, 7.42, 7.16], [7.16, 5.91, 4.86], [9.6, 4.68, 5.94], [4.2, 7.92, 8.89], [7.98, 0.7, 9.91], [3.8, 5.83, 2.42], [3.06, 7.25, 5.2], [5.71, 5.46, 7.48], [9.46, 10.2, 3.32]]}}, "density": {"method": "The volume that VASP's r²SCAN+rVV10 gave after the learned potential's quench.", "known_error": "It was 4% from the measured density (root mean square) in 45 oxide glasses and dense films.", "g_per_cm3": 2.77}, "thermal_conductivity": {"method": "Calculated by the harmonic theory of Allen and Feldman, in r²SCAN+rVV10 without spin, by our plane-wave PAW DFT code. That relaxed the cell's atoms again at its volume, to 0.003 eV/Å, and found its force constants by perturbation theory, at 500 eV and Γ. They were interpolated to 4×4×4 wavevectors, with the long-ranged forces of the Born charges. A mode's diffusivity sums its couplings to the others by the heat flux, and we gave that sum's delta function a Gaussian's standard deviation of 1.5 meV, which is four spacings of the lower half of the modes. The modes have Bose–Einstein statistics, and the structure is frozen at every temperature. Anharmonicity, the long free paths of sound waves, any electrons' heat and a film's interfaces are left out.", "known_error": "It usually reads low, and it failed its check on films. For about 55 bulk oxide glasses at room temperature, it gave a median 0.8 of the measured value, and 0.65 to 1.1 for eight in ten. About a quarter of those were measured as diffusivities, which we multiplied by our own heat capacities. For 19 oxide and nitride films the median was 0.8 too, but that range was 0.5 to 1.6, and it predicted the changes between one laboratory's films no better than assuming none. In–Zn and In–Ga–Zn oxides read 0.45 to 0.75, and no oxide of Hf or Zr could be checked. Other temperatures are nearly unchecked, and the cold values can be much lower still, as Si₃N₄'s was at 100 K.", "at_300_k_w_per_m_k": 1.17, "along_x_y_and_z_at_300_k_w_per_m_k": [1.12, 1.24, 1.16], "by_temperature_w_per_m_k": {"100 K": 0.494, "150 K": 0.746, "200 K": 0.934, "250 K": 1.07, "300 K": 1.17, "400 K": 1.31, "500 K": 1.38, "600 K": 1.43}}, "dielectric_response": {"method": "Perturbation theory in r²SCAN+rVV10 by our DFT code, on a shifted 2×2×2 mesh, with the ions' part from the harmonic modes at Γ. One soft mode can dominate that part in a cell.", "known_error": "These weren't themselves checked against measurements. In 356 oxide cells both constants were a median 2% above those of a method in VASP, whose static constant erred by about 25% against measured oxides. That one was 1.6 to 1.8 times too high for five of nine films with much La or Zr, and only 0.4 to 0.6 of the four highest measured constants, those of Nb₂O₅, SrTa₂O₆, LaLuO₃ and a bismuth borate.", "electronic_dielectric_constant": 2.55, "static_dielectric_constant": 6.33, "mean_born_charges_e": {"Al": 2.72, "O": -1.74, "Si": 3.18}}, "run_times": ["r²SCAN+rVV10 relaxation, perturbation theory with a field and Allen–Feldman sums in our DFT code (103 atoms): 424 s on 16 vCPUs (AMD EPYC)."]}